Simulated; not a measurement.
{"formula": "Sr2LaTaO6", "space_group": "C2/m", "property": "spin–orbit splittings at the band edges", "method": {"name": "r²SCAN with spin–orbit coupling", "program": "dft", "known_error": "In our tests on 11 semiconductors with no atom heavier than tellurium, r²SCAN's split-off energies were typically 5% under the measured ones (in Carrier and Wei, arXiv:cond-mat/0403409), while its gaps are usually too narrow, and its spin splittings have had only one test against measurement (Sakano et al., arXiv:1205.3005)."}, "notes": ["The bands, and so the gap, were made self-consistent with spin–orbit coupling, with no atom moved.", "The crystal has an inversion, which with time reversal keeps every level twofold, so no band's spins are split.", "Coordinates of k are in the reciprocal axes of the conventional cell.", "The remaining notes are on the crystal's structure and ground state.", "In a wide-gap oxide of Ti, V, Nb, Ta, Mo or W, the gap in r²SCAN is typically 0 to 15% below the measured edge of absorption, by our tests."], "structure": {"cell": {"a": 10.2, "b": 5.972, "c": 6.017, "beta": 124.05}, "sites": [["Sr", "4i", 0.2455, 0, 0.7243], ["La", "2a", 0, 0, 0], ["Ta", "2d", 0, 0.5, 0.5], ["O", "4i", 0.278, 0, 0.1702], ["O", "8j", 0.0625, 0.2662, 0.3388]], "relaxed_in": "r²SCAN", "starting_structure": "a calculated one from the Alexandria database"}, "values": {"r²SCAN_gap_without_the_coupling_eV": 4.15, "r²SCAN_gap_with_the_coupling_eV": 4.12, "valence_top_at": "zone-boundary point k = (0, 0, 0.5)", "conduction_bottom_at": "Γ", "valence_spin_splitting_meV": 0, "valence_spin_splitting_coefficient_α_eV_Å": 0, "conduction_spin_splitting_meV": 0, "conduction_spin_splitting_coefficient_α_eV_Å": 0}, "ground_state": {"method": "r²SCAN", "program": "dft", "energy_above_hull_meV_per_atom": 22, "magnetic_order": "none"}, "notes_on_the_results": {"notes": ["Without the coupling, neither edge is a threefold level that lies clear of the other bands, so no split-off energy is given.", "The remaining notes are on the crystal's structure and ground state.", "Another structure of this formula, one built by analogy with a form of Sr₂NdTaO₆, in space group P2_1/c, lies 16 meV per atom below the crystal."]}, "run_times": {"this_property": ["r²SCAN+SOC single point with band energies (10 atoms, 4×4×4 k-mesh, with a search for the band edges over many further k-points): 9 s on 16 vCPUs (AMD EPYC)."]}}